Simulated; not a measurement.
{"formula": "CuAs2Te", "space_group": "C2/m", "property": "relaxed structure and formation energy", "method": {"name": "r²SCAN", "program": "dft", "known_error": "On compounds other than oxides and halides in our tests, it missed measured formation enthalpies by 0.06 eV per atom and volumes by 1.6% on average. Its competing phases and elements may have used any of our builds. Put on one zero, their energies agreed within 0.13 meV per atom in nine of ten, but about one magnetic run in fifty ended in another state."}, "notes": ["A learned potential took the relaxation's first steps, and DFT finished it. No distortion of lower symmetry was looked for, except any that an order of spins or orbitals brings, so the crystal may be unstable against one.", "The values with spin–orbit coupling rest on a further run, with no atom moved. All the others leave it out.", "The hull is built from a list of measured and predicted phases of these elements, in the same method. Most of those were relaxed by a learned potential and then loosely by DFT, which in a few left the potential's cell as it was.", "In our tests the cohesive energies of 22 transition metals missed by 0.4 eV per atom on average, and a compound carries its elements' errors in proportion.", "The states at the Fermi level are averaged over about 0.1 eV.", "The formation energy is relative to fcc Cu, black As (not its usual form) and trigonal Te.", "Our list of phases has no other structure of this formula, so none was compared."], "structure": {"cell": {"a": 11.405, "b": 3.765, "c": 4.075, "beta": 108.68}, "sites": [["Cu", "2a", 0, 0, 0], ["As", "4i", 0.2318, 0, 0.1769], ["Te", "2d", 0, 0.5, 0.5]], "relaxed_in": "r²SCAN", "before_relaxation": {"source": "a calculated one from the Alexandria database", "space_group": "C2/m", "cell": {"a": 11.48, "b": 3.814, "c": 4.078, "beta": 109.2}, "sites": [["Cu", "2a", 0, 0, 0], ["As", "4i", 0.2311, 0, 0.1791], ["Te", "2d", 0, 0.5, 0.5]]}}, "values": {"formation_energy_eV_per_atom": 0.067, "energy_above_hull_meV_per_atom": 116, "cohesive_energy_eV_per_atom": 2.91, "band_gap_eV": 0.0, "states_at_fermi_level_per_eV_per_atom": 0.36, "unenhanced_sommerfeld_coefficient_mJ_per_K2_per_mol_of_atoms": 0.84, "density_g_per_cm3": 6.83, "volume_Å3_per_atom": 20.72, "magnetic_order": "none", "formation_energy_with_spin_orbit_eV_per_atom": 0.068, "band_gap_with_spin_orbit_eV": 0.0, "states_at_fermi_level_with_spin_orbit_per_eV_per_atom": 0.36, "dimensions_of_bonding": 3, "is_polar": false, "nearest_neighbours_Å": {"As–As": 2.49, "Cu–As": 2.51, "Cu–Te": 2.77}, "neighbours": {"Cu": "2 As at 2.51 Å (180° apart) and 4 Te at 2.77 Å [CuAs₂Te₄ octahedron, angles 85 to 95°]", "As": "2 As at 2.49 Å, 1 Cu at 2.51 Å and 1 Te at 2.92 Å", "Te": "4 Cu at 2.77 Å and 2 As at 2.92 Å"}, "shortest_distances_of_other_pairs_Å": {"Cu–Cu": 3.77}, "lowest_mixture_of_other_formulas": [{"formula": "CuAsTe", "space_group": "Pnma", "share_of_atoms": 0.75, "formation_energy_eV_per_atom": -0.065, "structure_is_from": "the Materials Project"}, {"formula": "As", "share_of_atoms": 0.25}], "energy_above_that_mixture_meV_per_atom": 116}, "notes_on_the_results": {"notes": ["No lower state came from starting with parallel or opposed spins."]}, "run_times": {"relaxation_and_ground_state": ["The learned potential PET-MAD, first guess at the structure, which DFT may not use (4 atoms): 16 s on 4 vCPUs (AMD EPYC).", "r²SCAN single point, 9 runs: from 8 s (4 atoms, 120 k-points, spin-polarised) to 16 s (4 atoms, 480 k-points, light settings) on 4 vCPUs (Intel Xeon), summing to 1.8 min.", "r²SCAN single point, 3 runs (8 atoms, spin-polarised, light settings): from 7 s (200 k-points) to 10 s (240 k-points) on 16 vCPUs (Intel Xeon), summing to 26 s.", "r²SCAN relaxation, 2 runs (4 atoms, 6 steps): 16 s (480 k-points) and 41 s (2,560 k-points) on 16 vCPUs (Intel Xeon).", "r²SCAN single point with band energies (4 atoms, 576 k-points, bands at 684 k-points): 8 s on 16 vCPUs (Intel Xeon).", "r²SCAN single point with density of states (4 atoms, 1,890 k-points): 31 s on 16 vCPUs (Intel Xeon).", "r²SCAN+SOC single point with density of states (4 atoms, 1,890 k-points): 60 s on 16 vCPUs (Intel Xeon).", "Together these used 57 vCPU-minutes."]}}